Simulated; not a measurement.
{"formula": "Sc2CuSi3", "space_group": "Fmmm", "property": "Bader charges", "method": {"name": "r²SCAN, with Bader's analysis of the density", "program": "our DFT code", "known_error": "In our tests on over 100 crystals, our DFT code's and VASP's mean charges of an element differed by 0.01 e in the median, and by about 0.3 e at most, in perchlorates, where our DFT code's match a calculation with all the electrons."}, "notes": ["A Bader charge is not an oxidation state: in a salt it's usually smaller, and in an alloy it also counts how the atoms share the space.", "Our own script averages the atoms' charges, and gives any maximum of the density on a bond between two like atoms of a non-metal or metalloid to those atoms.", "Electrons between the atoms, as in an electride, count as an atom's unless the density has a maximum there."], "structure": {"cell": {"a": 7.473, "b": 7.806, "c": 13.52}, "sites": [["Sc", "8f", 0.25, 0.25, 0.25], ["Sc", "8g", 0.243, 0, 0], ["Cu", "8i", 0, 0, 0.3331], ["Si", "8i", 0, 0, 0.169], ["Si", "16m", 0, 0.244, 0.4153]], "relaxed_in": "r²SCAN", "starting_structure": "a calculated one from the Alexandria database"}, "values": {"mean_charges_e": {"Sc": 1.55, "Cu": -0.88, "Si": -0.74}, "mean_basin_volumes_Å3": {"Sc": 11.4, "Cu": 16.9, "Si": 19.6}}, "ground_state": {"method": "r²SCAN", "program": "our DFT code", "energy_above_hull_meV_per_atom": 17, "magnetic_order": "none"}, "run_times": {"this_property": ["Our DFT code, r²SCAN single point with Bader charges (12 atoms, 512 k-points): 15 s on 16 vCPUs (AMD EPYC)."]}}